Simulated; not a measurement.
{"formula": "C4H6CdO2S4", "space_group": "C2/c", "property": "effective masses", "method": {"name": "r²SCAN+rVV10 without spin–orbit coupling or phonons, as the bare bands' conductivity masses, averaged over each edge's carriers at 300 K", "program": "The DFT code and BoltzTraP2 26.3.1"}, "notes": ["A carrier's mass is the harmonic mean over directions.", "The distance to the next band is the least at one k-point, among the states within 0.1 eV of the edge.", "Coordinates of k are in the reciprocal axes of the conventional cell.", "The remaining notes are on the crystal's structure and ground state.", "The gap in r²SCAN+rVV10 is typically 20 to 30% too narrow, by our tests."], "caution": "Some of these results are doubtful; see the notes after them.", "structure": {"cell": {"a": 18.886, "b": 3.946, "c": 12.402, "beta": 108}, "sites": [["Cd", "4c", 0.25, 0.25, 0], ["H", "8f", 0.0115, 0.1466, 0.8697], ["H", "8f", 0.0376, 0.4587, 0.1651], ["H", "8f", 0.0839, 0.1542, 0.72], ["C", "8f", 0.0422, 0.2722, 0.6486], ["C", "8f", 0.1263, 0.3636, 0.543], ["O", "8f", 0.0632, 0.23, 0.5471], ["S", "8f", 0.145, 0.288, 0.4173], ["S", "8f", 0.183, 0.4101, 0.1509]], "relaxed_in": "r²SCAN+rVV10", "starting_structure": "a measured one from the Crystallography Open Database"}, "values": {"electron_mass_mₑ": 3.4, "electron_masses_by_direction_mₑ": {"along b": 2.3, "along c": 2.7, "normal to the bc plane": 16}, "electron_density_of_states_mass_mₑ": 5.1, "effective_density_of_conduction_states_at_300_K_per_cm3": 2.9e+20, "conduction_bottom_at": "near k = (1, 0.14, 0)", "distance_to_the_next_conduction_band_eV": 0.02, "hole_mass_mₑ": 3.7, "hole_masses_by_direction_mₑ": {"at 2° from c": 1.8, "along b": 5.2, "at 2° from the normal to the bc plane": 15}, "hole_density_of_states_mass_mₑ": 6.1, "effective_density_of_valence_states_at_300_K_per_cm3": 3.7e+20, "valence_top_at": "near k = (1, 0.21, 0)", "distance_to_the_next_valence_band_eV": 0.01}, "ground_state": {"method": "r²SCAN+rVV10", "program": "dft", "energy_above_hull_meV_per_atom": 229, "magnetic_order": "none"}, "notes_on_the_results": {"on_the_method": {"known_error": "We have no test on bands as narrow as its electrons' and holes', whose masses depend strongly on the functional, and whose real carriers often hop as small polarons."}}, "run_times": {"this_property": ["r²SCAN+rVV10 single point with band energies, 6 runs (34 atoms, 24 k-points): from 7 s (bands at 2 k-points) to 32 s (bands at 320 k-points) on 16 vCPUs (AMD EPYC), summing to 2.1 min.", "BoltzTraP2, band interpolation and Boltzmann transport (34 atoms, 6 bands, 547 irreducible k-points): 5 s on 4 vCPUs (AMD EPYC).", "Together these used 34 vCPU-minutes."]}}